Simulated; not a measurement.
{"formula": "Mn14FeCo", "space_group": "P4/mmm", "property": "plasma frequency and Fermi velocity", "method": {"name": "r²SCAN", "program": "The DFT code and BoltzTraP2 26.3.1", "known_error": "In our tests on 28 metals, its plasma frequencies missed the measured ones by 13% in the median and were mostly too high, most of all in the magnets Fe and FeSn, at 1.7 and 2.6 times the measured."}, "notes": ["BoltzTraP2 interpolated the bands from 2763 irreducible k-points. The sums over the Fermi surface are at 300 K, without spin–orbit coupling. The plasma frequency is Drude's, unscreened. All electrons are taken to have one mean free path λ, which isn't calculated. Correlations that make electrons heavier are left out.", "These are the figures of the magnetic order that is given, and can change much with that order.", "The remaining notes are on the crystal's structure and ground state.", "r²SCAN puts the magnetic metals Cr, Fe and Co too low in energy beside many of their compounds, so one that has been made can seem unstable, most of all where that element is among its competing phases.", "A non-collinear magnetic order, of which none was calculated, may be lower.", "r²SCAN can give a metal moments that are too large, or that the real one lacks, and can choose the wrong order.", "r²SCAN's large moments on Mn made several metals' volumes over 5% too large in our tests."], "caution": "The crystal's structure or ground state is in some doubt; see the notes after the results.", "structure": {"cell": {"a": 5.495, "c": 7.287}, "sites": [["Mn", "1a", 0, 0, 0], ["Mn", "1c", 0.5, 0.5, 0], ["Mn", "2e", 0, 0.5, 0.5], ["Mn", "2f", 0, 0.5, 0], ["Mn", "8r", 0.2505, 0.2505, 0.259], ["Fe", "1b", 0, 0, 0.5], ["Co", "1d", 0.5, 0.5, 0.5]], "relaxed_in": "r²SCAN", "starting_structure": "a calculated one from the Alexandria database"}, "values": {"plasma_frequency_eV": 3.53, "rms_fermi_velocity_1e5_m_per_s": 3.26, "resistivity_times_mean_free_path_1e-16_ohm_m2": 13.9, "lowest_plasma_frequency_eV": 3.12, "highest_plasma_frequency_eV": 3.72, "resistivity_times_mean_free_path_along_best_axis_1e-16_ohm_m2": 12.8, "resistivity_times_mean_free_path_along_worst_axis_1e-16_ohm_m2": 16.8, "spin_polarisation_of_current_percent": -20}, "ground_state": {"method": "r²SCAN", "program": "dft", "energy_above_hull_meV_per_atom": 59, "magnetic_order": "ferrimagnetic"}, "notes_on_the_results": {"notes": ["The plasma frequency is 3.72 eV in the ab plane and 3.12 along c, with a root mean square of 3.53.", "The resistivity times λ is 12.8 × 10⁻¹⁶ Ω m² in the ab plane and 16.8 along c, with a harmonic mean of 13.9.", "The mean plasma frequency is 2.23 eV for the majority spin and 2.74 eV for the minority spin, which add in squares. In these sums the two spins have 0.24 and 0.38 states per eV and atom, with root-mean-square velocities of 3.32 and 3.21 × 10⁵ m/s. With one relaxation time, the current's spin polarisation is 20%, in favour of the minority spin.", "The remaining notes are on the crystal's structure and ground state.", "The crystal's relaxation began in space group Cmmm with 16 atoms in the primitive cell, and ended within 0.03 Å of the higher symmetry of space group P4/mmm.", "Another structure of this formula, one from Alexandria in space group Cmmm, lies 17 meV per atom below the crystal."]}, "run_times": {"this_property": ["r²SCAN single point with band energies, 25 runs (16 atoms, 980 k-points, spin-polarised): from 48 s to 2.1 min (both of those: bands at 160 k-points) on 16 vCPUs, summing to 34 min.", "BoltzTraP2, band interpolation and Boltzmann transport, 5 runs (16 atoms): from 4 s (23 bands, 75 irreducible k-points) to 49 s (24 bands, 2,763 irreducible k-points) on 4 vCPUs (Intel Xeon), summing to 73 s.", "Together these used 9.2 vCPU-hours."]}}